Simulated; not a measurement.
{"fragment": "Rh(EtCp)(CO)2", "formula": "RhC9H9O2", "covered_by": "CO*, 12 in the cell, or 7.6 a nm²", "abbreviations": {"EtCp": "ethylcyclopentadienyl, C7H9"}, "face": "Rh(111)", "about": "Part of a network of reactions for the thermal atomic layer deposition of Rh on itself. The slab was cut from the crystal at rev-vdW-DF2's lattice (a = 3.811 Å), and is 6.6 Å thick, with its lowest 50% of atoms held. In rev-vdW-DF2's tests of this slab with Cl, CO and an adatom, a finer k-mesh than the energies' moved an energy of adsorption by up to 0.01 eV (0.6%), a wider cell (where the site was the same) by 0.04 eV (2.1%), and more held layers by 0.06 eV (3.0%), where the percentages are of those energies' mean size. The clean slab has no moment in rev-vdW-DF2, but r²SCAN+rVV10 has a magnetic state that is 3 meV an atom lower, which isn't used.", "method": "Plane-wave PAW DFT in our DFT code. rev-vdW-DF2 made the structures and vibrations, from starts that learned potentials proposed, and r²SCAN+rVV10, optB88-vdW and RPBE are single points on those structures. optB88-vdW is close kin to rev-vdW-DF2, so their agreement shows little. RPBE has no dispersion, so it binds large fragments too weakly, to the slab and to each other. A star marks what is adsorbed. Energies are electronic, with no zero-point energy unless they say so. PET-MAD ran with D3 dispersion. The slab is Rh100, with its lowest 50 atoms held, in a cell of 1.57 nm² by 30 Å, with a dipole correction. Its k-mesh is 2×2 shifted for structures and 3×3 for energies, which are extrapolated from a Gaussian smearing of 0.2 eV. Each energy had a search for lower electronic states. rev-vdW-DF2's also tested for a magnet, and the other methods have spin only where it found one. In a bond or a structure the slab's atoms are marked (s) and the layer's (l), and z is from the slab's highest atom under the layer alone. Atoms count as bonded within 1.22 times the sum of their covalent radii plus 0.1 Å, and hollows of different stacking aren't told apart. Wavenumbers are with the slab held still, so by the reduced mass the stretch of a bond to one of its atoms is too low, by up to about half where that atom is much the lighter. The layer is held still too, so the stretch of a heavy atom's bond to one of its light atoms can be several times too low. The layer's copies are spectators, and whatever the equation names is added to them. Every structure has that same count, which stay whole on the slab but are arranged anew, and its energy is taken against the layer alone, as its own search arranged it, which needn't be the lowest way. What is added can squeeze the spectators into the rest of a small cell, which can cost more than on a wide face at this coverage. Only a metal atom that is added, bare or in a complex, may bond to spectators, and not if one of its ligands is their like. Any other bond to one counts as another species, and so as another step. Whether such a layer would form, or last at a process's temperature, isn't tested here.", "the_layer_alone_in_rev-vdW-DF2": {"copies_by_their_bonds": {"C to 3 Rh": 9, "C to 1 Rh": 3}}, "known_errors": ["Against 9 binding energies of H, O and small molecules on Ru, Rh and Ir, derived from measurements, the mean absolute error was 0.33 eV (29% of the mean size) in rev-vdW-DF2, 0.49 (43%) in r²SCAN+rVV10, 0.33 (29%) in optB88-vdW and 0.29 (25%) in RPBE. In rev-vdW-DF2, all of them were too strong. RPBE's error is mostly that of NH₃ and two alkanes, which it binds too weakly or not at all. In rev-vdW-DF2, 7 differences between them of over 0.2 eV (0.61 on average) were 25% off, and 100% had the right sign. So rev-vdW-DF2 missed our pass mark (0.2 eV and 25%, with differences under 50% off and 85% right in sign). Trends between faces are barely tested. No measured case had a halogen, a precursor or a large ligand, or was on Mo or a compound.", "In all 26 whole reactions that were checked against tabulated enthalpies (of metal halides, carbonyls and RuO₄), all four methods put the way from the gaseous precursor to the film too far uphill, by a mean 1.6 to 1.9 eV a molecule (47% to 57% of the mean size). Their spread doesn't show this error, and how it's shared among the steps is unknown.", "That check is of clean faces. Among spectators only two values were checked, water's binding among O on Ru and CO's barrier to burning among O on Rh (with 0.44 of a layer, against the measured 0.5), and the mean absolute error was 0.18 eV (20% of the mean size) in rev-vdW-DF2, 0.33 (37%) in r²SCAN+rVV10, 0.18 (21%) in optB88-vdW and 0.27 (30%) in RPBE. These are too few for a pass.", "A lower arrangement may exist. A fragment that is no step's reactant has seldom had such a start.", "Of 161 random states and tops on covered faces, a search twice as long from another seed found one lower by over 0.1 eV for 29 (18%), by 1.12 eV at most, and only a higher one for 25. It found one for 1 of the 2 that had none.", "In 14 random cases with no spin in the narrower cells, VASP's r²SCAN+rVV10 gave the saddles' heights over their two ends within 0.008 eV of this program's on average (1.0% of their mean size), and 0.04 eV at worst."], "search": "The learned potential PET-MAD relaxed 56 starts, and then 32 changes to the lowest. The starts brought the free molecule down onto the layer or into a hole in it, or took its poses from the clean face, so a lower form may lie behind a barrier. Another learned potential relaxed the lowest again. DFT relaxed 5 of the proposed structures.", "reaction": "Rh(EtCp)(CO)2(g) → Rh(EtCp)(CO)2*", "its_energy_eV": {"covered": {"rev-vdW-DF2": -2.94, "r²SCAN+rVV10": -3.56, "optB88-vdW": -3.06, "RPBE": -0.14, "range": "3.42 eV, 141% of their mean size (0.62 eV without RPBE)", "signs": "agree"}, "clean": {"rev-vdW-DF2": -3.37, "r²SCAN+rVV10": -3.89, "optB88-vdW": -3.41, "RPBE": -1.35}}, "rise_from_the_clean_face_eV": {"rev-vdW-DF2": 0.43, "r²SCAN+rVV10": 0.34, "optB88-vdW": 0.35, "RPBE": 1.21, "range": "0.87 eV, 149% of their mean size (0.09 eV without RPBE)", "signs": "agree"}, "in_rev-vdW-DF2": {"bonded": "Rh to 3 Rh; C to 1 Rh (×2)", "bonded_on_the_clean_face": "Rh to 3 Rh; C to 1 Rh (×2)", "bonds_to_the_slab_Å": {"Rh1–Rh(s)": [2.61, 2.74, 2.75], "C18–Rh(s)": [1.94], "C20–Rh(s)": [1.94]}, "own_bonds_Å": {"C2–C6": 1.54, "Rh1–C9": 2.29, "C6–C9": 1.49, "Rh1–C10": 2.24, "C9–C10": 1.44, "Rh1–C12": 2.27, "C10–C12": 1.43, "Rh1–C14": 2.26, "C12–C14": 1.43, "Rh1–C16": 2.26, "C9–C16": 1.43, "C14–C16": 1.43, "Rh1–C18": 2.11, "C18–O19": 1.17, "Rh1–C20": 2.1, "C20–O21": 1.17}, "bader_charge_e": 0.33, "bader_charges_e": {"Rh1": 0.43, "C2": 0.04, "C6": 0.07, "C9": -0.05, "C10": -0.08, "C12": -0.07, "C14": -0.07, "C16": -0.07, "C18": 0.86, "O19": -1.07, "C20": 0.86, "O21": -1.08}, "work_function_eV": {"the_layer_alone": 6.87, "with_it": 5.68}, "wavenumbers_cm-1": "37 62 65 77 84 95 101 120 139 155 210 217 231 246 277 309 315 351 356 401 409 444 448 483 537 595 641 777 790 803 853 886 906 923 962 1009 1028 1037 1038 1048 1201 1217 1256 1300 1337 1345 1367 1380 1439 1448 1450 1469 1833 1845 2948 2966 3005 3026 3030 3137 3147 3152 3187", "to_the_nearest_spectators_Å": ["H11–O(l) 2.30", "H17–O(l) 2.49", "H15–O(l) 2.56"], "structure_Å": "Rh1 0.00 0.00 2.13; C2 0.79 -0.06 6.79; H3 1.61 -0.36 7.45; H4 -0.09 -0.67 7.05; H5 0.55 0.99 6.99; C6 1.19 -0.27 5.32; H7 1.44 -1.33 5.15; H8 2.08 0.32 5.09; C9 0.07 0.13 4.41; C10 -0.16 1.43 3.84; H11 0.50 2.29 3.92; C12 -1.43 1.43 3.17; H13 -1.91 2.28 2.69; C14 -1.96 0.10 3.26; H15 -2.91 -0.24 2.86; C16 -1.03 -0.69 4.02; H17 -1.15 -1.75 4.24; C18 0.60 -2.02 1.95; O19 0.87 -2.77 2.81; C20 2.03 0.51 1.95; O21 2.85 0.67 2.78; Rh(s) 0.34 -1.75 0.05; Rh(s) -1.05 0.61 -0.18; Rh(s) 1.69 0.59 0.05; O(l) 1.73 3.59 2.49; O(l) -2.35 -3.09 2.51; O(l) -4.92 1.32 2.51"}, "doubts": ["Some of these results are doubtful; see the notes after them."], "notes_on_the_results": {"doubts": ["On PET-MAD 13 of 112 starts of Rh(EtCp)(CO)2* on the clean face broke up, so it may split as it lands. Its state is only the lowest that stayed whole."]}, "run_times": ["a search for a fragment's layers with the learned potential PET-MAD (162 atoms): 3,281 s on 16 vCPUs (AMD EPYC).", "anneals by molecular dynamics, and relaxations with a learned potential, and not DFT (124 atoms): 139 s on one shared H100.", "relaxations with a learned potential, and not DFT, 2 runs (124 to 145 atoms): 2 to 8 s each on one shared H100.", "rev-vdW-DF2 relaxation of a slab in our DFT code, 9 runs (124 to 145 atoms): 182 to 3,339 s each on 16 vCPUs (AMD EPYC, Intel Xeon).", "rev-vdW-DF2 single point on a slab in our DFT code, with a search for lower electronic states, 4 runs (124 atoms): 147 to 2,929 s each on 16 vCPUs (Intel Xeon).", "a search for a fragment's poses with the learned potential PET-MAD (121 atoms): 2,122 s on 16 vCPUs (AMD EPYC).", "a search for a fragment's poses among spectators with the learned potential PET-MAD (145 atoms): 2,283 s on 16 vCPUs (Intel Xeon).", "a run of our DFT code that needed more memory, 3 runs (124 to 145 atoms): 366 to 1,331 s each on 16 vCPUs (AMD EPYC).", "rev-vdW-DF2 single point on a slab in our DFT code, with a search for lower electronic states, 3 runs (124 to 145 atoms): 494 to 869 s each on 32 vCPUs (AMD EPYC, Intel Xeon).", "r²SCAN+rVV10 single point on a slab in our DFT code, with a search for lower electronic states, 4 runs (124 to 145 atoms): 451 to 824 s each on 16 vCPUs (AMD EPYC, Intel Xeon).", "optB88-vdW single point on a slab in our DFT code, with a search for lower electronic states, 4 runs (124 to 145 atoms): 142 to 193 s each on 16 vCPUs (AMD EPYC).", "RPBE single point on a slab in our DFT code, with a search for lower electronic states, 4 runs (124 to 145 atoms): 138 to 282 s each on 16 vCPUs (Intel Xeon).", "rev-vdW-DF2 force constants of an adsorbate by finite differences in our DFT code, 4 runs (145 atoms): 1,546 to 6,728 s each on 16 vCPUs (AMD EPYC, Intel Xeon).", "rev-vdW-DF2 relaxation with a molecule's height held in our DFT code, with the learned potential PET-MAD choosing the steps (145 atoms): 2,544 s on 16 vCPUs (Intel Xeon)."]}